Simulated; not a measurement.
{"formula": "Ta2Ru3Si2", "space_group": "R3m", "property": "band gap under pressure", "method": {"name": "r²SCAN, from cells of slightly less and more volume with the shape and atoms relaxed, at 0 K", "program": "dft", "known_error": "In our tests of r²SCAN on nine mostly stiff crystals without moments, the gap's dE/d ln V was on average 1.0 eV from the measured one and its dE/dP 7 meV per GPa, though a soft crystal's error per GPa can be many times that."}, "notes": ["The slopes leave out spin–orbit coupling, which can change them.", "The remaining notes are on the crystal's structure and ground state.", "In an intermetallic compound, boride, carbide or silicide of a transition metal, the gap in r²SCAN can be too wide as well as too narrow."], "structure": {"cell": {"a": 4.236, "c": 20.674}, "sites": [["Ta", "3a", 0, 0, 0], ["Ta", "3a", 0, 0, 0.4897], ["Ru", "3a", 0, 0, 0.1219], ["Ru", "3a", 0, 0, 0.619], ["Ru", "3a", 0, 0, 0.8715], ["Si", "3a", 0, 0, 0.2512], ["Si", "3a", 0, 0, 0.7413]], "relaxed_in": "r²SCAN", "starting_structure": "a calculated one from the Open Quantum Materials Database"}, "values": {"gap_slope_with_pressure_meV_per_GPa": -4.1, "gap_slope_with_log_volume_eV": 1.03, "least_direct_gap_slope_with_log_volume_eV": 1.94, "hydrostatic_bulk_modulus_GPa": 249}, "ground_state": {"method": "r²SCAN", "program": "dft", "energy_above_hull_meV_per_atom": 28, "band_gap_eV": 0.44, "band_gap_with_spin_orbit_eV": 0.44, "magnetic_order": "none"}, "notes_on_the_results": {"notes": ["With 2% less and more volume (steps of 0.02 in ln V), and the shape and atoms relaxed, the pressure changes by +5.20 and −4.75 GPa, which is a bulk modulus of 249 GPa. Each 1% of volume changes a by 0.32% and c by 0.36%.", "The r²SCAN gap changes by −21 meV when squeezed and by +20 meV when stretched, so dE/d ln V is 1.03 eV and dE/dP is −4.1 meV per GPa.", "The least direct gap changes by −41 meV when squeezed and by +37 meV when stretched, so its dE/d ln V is 1.94 eV and its dE/dP is −7.8 meV per GPa."]}, "run_times": {"this_property": ["r²SCAN relaxation in a fixed cell, 5 runs (7 atoms, 392 k-points): from 7 s (2 steps) to 20 s (4 steps) on 4 vCPUs (AMD EPYC), summing to 70 s.", "r²SCAN single point with band energies, 3 runs (7 atoms, 242 k-points, bands at 39 k-points): 11 to 12 s each on 4 vCPUs (AMD EPYC), summing to 34 s.", "Together these used 6.9 vCPU-minutes."]}}